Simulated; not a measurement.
{"reaction": "Ta(NEt)Et3 → Ta(NEt)Et2 + Et", "what": "Loss of Et from triethyl(ethylimido)tantalum as a radical, in the gas", "ligands": {"NEt": "ethylimido", "Et": "ethyl"}, "about": "Each species is calculated as one uncharged molecule in vacuum, in its lowest form found, whatever its form in a real solid, liquid or vapour. Molecules are chosen to fill series, and some have never been made.", "series": ["Loss of X from Ta(NEt)X3 as a radical, in the gas", "Loss of Et from TaEt3Z (Z doubly bound) as a radical, in the gas"], "method": {"program": "The DFT code, in Gaussian basis sets, with all electrons and scalar relativity (X2C).", "structures": "Shapes, conformers and spins were searched with the learned potential OrbMol-v2. The lowest few of each spin were then relaxed in PBE0-D3(BJ), which also gave the harmonic vibrations. That used x2c-TZVPPall on C and H, and the energies' basis on other atoms.", "energies": "Single points on those structures, each with a search for lower electronic states, in x2c-TZVPPall (quadruple zeta from K on) with added diffuse functions, and with no counterpoise correction. Open shells are unrestricted, and so is a singlet where that lowers it. Each species has the spin that is lowest in ωB97M-V, which is the main method. ωB97M(2) is a double hybrid. Its second-order term can fail badly for a partly filled d shell, above all in the first row.", "CCSD(T)": "On restricted Hartree–Fock orbitals, in x2c-TZVPPall, plus MP2's change on going to x2c-QZVPPall with added diffuse functions. Hf to Hg instead have cc-pwCVTZ-PP and cc-pwCVQZ-PP, with core potentials. The valence is correlated, with any shells just under it, and the rest is frozen. It isn't extrapolated to a complete basis.", "thermal_terms": "An ideal gas at 1 bar, of rigid rotors with PBE0-D3(BJ)'s unscaled harmonic vibrations. The entropy of modes under about 100 cm⁻¹ is damped by Grimme's formula. Only one conformer counts, so entropies and free energies of floppy molecules are rough. All the methods share these terms, and the spin–orbit shift.", "charges_and_bond_orders": "Intrinsic charges and spin populations come from the DFT code's own form of intrinsic atomic orbitals, and bond orders are Wiberg–Mayer indices in similar orbitals.", "spin_orbit_coupling": "Its shift is that of self-consistent two-component PBE0, in a triple-zeta basis with spin–orbit core potentials on heavy atoms. A light degenerate radical has its first-order lowering instead, and a free F, Cl or Br atom has its hydride's shift plus that lowering (an atom's from the DFT code's built-in PBE atom)."}, "check_against_measurements": "On 30 measured transition metals' bond enthalpies (nearly all to F, Cl or methyl, and none of them to Zr or Hf), ωB97M-V is off by a mean of 18 kJ/mol (4.8%), and passes the marks that were set beforehand. Its changes between like molecules are 23% off, and 47 of the 49 clear ones have the right sign. The other methods' mean errors are PBE0-D3(BJ) 3.7%, r²SCAN-D4 6.2%, ωB97M(2) 5.3%, CCSD(T) 3.8% on 25. CCSD(T)'s leaves out 1 case with a free Cu atom or opposed spins, withheld by a rule made after this check showed that such values can be far off.", "check_of_the_search": "Of 139 random reactions that were searched again, with 2.5 times the effort and other random starts, 0 of 263 species and 2 of 32 saddles came out over 4 kJ/mol lower. The largest fall in a barrier was 41 kJ/mol (13%). The reaction enthalpies moved by a mean of 0.1 kJ/mol (0.04%). That leaves out 1 whose repeat hadn't ended.", "products_less_reactants": {"enthalpy_at_298_K_kJ_per_mol": {"ωB97M-V": 309.5, "PBE0-D3(BJ)": 299.7, "r²SCAN-D4": 284.1, "ωB97M(2)": 311.3, "CCSD(T)": 308.0}, "agreement": "The 5 values agree on its sign. They span 27 kJ/mol, or 9% of ωB97M-V's.", "its_parts_kJ_per_mol": {"ωB97M-V electronic energy": 321.3, "spin–orbit shift": 0.8, "PBE0-D3(BJ) zero-point energy": -13.5, "heating to 298 K": 0.9}, "PBE0-D3(BJ)_entropy_at_298_K_J_per_mol_K": 174, "ωB97M-V_Gibbs_energy_at_1_bar_kJ_per_mol": {"298 K": 258, "500 K": 220, "700 K": 182}, "D3(BJ)_dispersion's_part_of_PBE0's_value_kJ_per_mol": 14.0}, "the_broken_bond_in_PBE0-D3(BJ)": {"ligand": "Et", "distances_Å": {"Ta–C": 2.158}, "bond_order": 0.85, "relaxed_force_constant_N_per_m": 208, "ligand's_intrinsic_charge_e": -0.35, "ligand's_Bader_charge_e": -0.5, "electronic_energy_to_part_the_unrelaxed_fragments_kJ_per_mol": 364, "their_relaxation_afterwards_kJ_per_mol": {"the rest": -15, "the ligand": -37}}, "ceilings_on_the_rate": {"method": "A rough ceiling, as no path was searched: the equilibrium constant, times the rate at which the two products would rejoin if every collision of hard spheres 5 Å across did so, and at most kT/h. A barrier to rejoining, a change of spin or the need to line up makes the real rate lower, perhaps by powers of ten. It's the forward rate alone, in the high-pressure limit, so a small molecule at a reactor's pressure can be far slower, and a surface far faster. The rates aren't checked against measurements, and an error of 10 kJ/mol changes one 8-fold at 300 °C. The methods share their entropies, whose error can be tenfold too, and isn't in the spread.", "200 °C": {"log10_of_the_rate_per_s": {"ωB97M-V": -14.9, "PBE0-D3(BJ)": -13.9, "r²SCAN-D4": -12.1, "ωB97M(2)": -15.1, "CCSD(T)": -14.8}, "spread_across_methods_in_powers_of_ten": 3.0, "in_ωB97M-V": {"set_by": "the products' parting", "ΔH_kJ_per_mol": 308, "log10_of_the_prefactor_of_exp(−ΔH/RT)_per_s": 19.1}}, "300 °C": {"log10_of_the_rate_per_s": {"ωB97M-V": -8.9, "PBE0-D3(BJ)": -8.0, "r²SCAN-D4": -6.6, "ωB97M(2)": -9.1, "CCSD(T)": -8.8}, "spread_across_methods_in_powers_of_ten": 2.5, "in_ωB97M-V": {"set_by": "the products' parting", "ΔH_kJ_per_mol": 308, "log10_of_the_prefactor_of_exp(−ΔH/RT)_per_s": 19.1}}, "400 °C": {"log10_of_the_rate_per_s": {"ωB97M-V": -4.7, "PBE0-D3(BJ)": -3.9, "r²SCAN-D4": -2.7, "ωB97M(2)": -4.8, "CCSD(T)": -4.6}, "spread_across_methods_in_powers_of_ten": 2.1, "in_ωB97M-V": {"set_by": "the products' parting", "ΔH_kJ_per_mol": 306, "log10_of_the_prefactor_of_exp(−ΔH/RT)_per_s": 19.1}}}, "species": [{"species": "Ta(NEt)Et3", "name": "triethyl(ethylimido)tantalum", "formula": "C8H20NTa", "spin": "singlet", "starts_relaxed": {"by the learned potential": 44, "by DFT, until clearly higher": 2}, "in_PBE0-D3(BJ)": {"bonds_to_the_centre": [{"ligand": "NEt", "count": 1, "distances_Å": {"Ta–N": 1.755}, "bond_order": 2.17, "relaxed_force_constant_N_per_m": 771, "ligand's_intrinsic_charge_e": -0.33}, {"ligand": "Et", "count": 3, "distances_Å": {"Ta–C": 2.15}, "bond_order": 0.87, "relaxed_force_constant_N_per_m": 203, "ligand's_intrinsic_charge_e": -0.34}], "angles_degrees": {"C–Ta–C": [112], "C–Ta–N": [106, 107, 108]}, "centre's_charge_e": {"intrinsic": 1.38, "Bader": 2.33}, "dipole_moment_D": 0.73, "highest_filled_level_eV": -6.67, "orbital_gap_eV": 5.95, "zero_point_energy_kJ_per_mol": 685.6, "entropy_at_298_K_J_per_mol_K": 566, "strongest_harmonic_infrared_bands_[cm⁻¹,km/mol]": [[1356, 76], [1378, 193], [3001, 87], [3028, 121], [3126, 64]], "atoms_Å": "Ta 0.000 0.000 0.000; C 3.629 1.015 -1.284; C 2.252 1.593 -1.569; N 1.223 0.894 -0.885; H 3.672 -0.033 -1.584; H 4.402 1.563 -1.828; H 3.852 1.072 -0.217; H 2.060 1.565 -2.649; H 2.233 2.652 -1.282; C -2.079 2.301 -0.817; C -1.642 1.357 0.295; H -1.266 2.973 -1.097; H -2.363 1.752 -1.719; H -2.939 2.916 -0.533; H -2.489 0.728 0.619; H -1.350 1.930 1.191; C 2.027 -1.626 1.661; C 0.909 -0.603 1.863; H 2.374 -2.055 2.606; H 2.888 -1.170 1.169; H 1.711 -2.466 1.035; H 0.095 -1.048 2.462; H 1.273 0.256 2.436; C -1.360 -2.664 -0.319; C -0.575 -1.692 -1.207; H -2.198 -2.176 0.193; H -0.728 -3.110 0.454; H -1.793 -3.493 -0.887; H 0.262 -2.195 -1.699; H -1.213 -1.307 -2.014"}}, {"species": "Ta(NEt)Et2", "name": "diethyl(ethylimido)tantalum", "formula": "C6H15NTa", "spin": "doublet", "⟨S²⟩_in_ωB97M-V": 0.754, "starts_relaxed": {"by the learned potential": 48, "by DFT, until clearly higher": 3}, "in_PBE0-D3(BJ)": {"bonds_to_the_centre": [{"ligand": "NEt", "count": 1, "distances_Å": {"Ta–N": 1.757}, "bond_order": 2.17, "relaxed_force_constant_N_per_m": 740, "ligand's_intrinsic_charge_e": -0.33}, {"ligand": "Et", "count": 1, "distances_Å": {"Ta–C": 2.154}, "bond_order": 0.82, "relaxed_force_constant_N_per_m": 216, "ligand's_intrinsic_charge_e": -0.31}, {"ligand": "Et", "count": 1, "distances_Å": {"Ta–C": 2.142}, "bond_order": 0.81, "relaxed_force_constant_N_per_m": 214, "ligand's_intrinsic_charge_e": -0.34}], "angles_degrees": {"C–Ta–C": [119], "C–Ta–N": [108, 113]}, "centre's_charge_e": {"intrinsic": 0.98, "Bader": 1.88}, "centre's_intrinsic_spin_population": 1.02, "dipole_moment_D": 2.0, "highest_filled_level_eV": -4.72, "orbital_gap_eV": 3.45, "zero_point_energy_kJ_per_mol": 516.3, "entropy_at_298_K_J_per_mol_K": 484, "strongest_harmonic_infrared_bands_[cm⁻¹,km/mol]": [[1355, 67], [1375, 224], [2838, 57], [3003, 76], [3125, 74]], "atoms_Å": "Ta 0.000 0.000 0.000; C 2.831 1.560 -2.356; C 2.755 0.269 -1.555; N 1.539 0.156 -0.832; H 2.757 2.424 -1.693; H 3.773 1.624 -2.904; H 2.009 1.612 -3.073; H 3.603 0.218 -0.861; H 2.859 -0.588 -2.231; C -1.532 1.934 -0.591; C -1.543 0.632 -1.364; H -2.475 2.196 -0.113; H -0.803 1.922 0.306; H -1.166 2.782 -1.166; H -1.304 0.744 -2.416; H -2.478 0.079 -1.253; C -1.642 -1.570 1.516; C -0.222 -1.870 1.022; H -1.847 -1.933 2.525; H -2.400 -1.977 0.845; H -1.860 -0.479 1.585; H 0.493 -1.875 1.855; H -0.143 -2.824 0.506"}}, {"species": "Et", "name": "ethyl radical", "formula": "C2H5", "smiles": "[CH2]C", "spin": "doublet", "⟨S²⟩_in_ωB97M-V": 0.753}], "run_times": ["search over shapes, conformers and spins, with the learned potential OrbMol-v2, 3 runs (7 to 30 atoms): 14 to 348 s each on 4 vCPUs (AMD EPYC, Intel Xeon).", "PBE0-D3(BJ) relaxations and vibrations, in the DFT code (30 atoms): 608 s on 16 vCPUs (AMD EPYC).", "single points in four functionals, with PBE0's charges and bond orders, in the DFT code (30 atoms): 205 s on 16 vCPUs (AMD EPYC).", "PBE0-D3(BJ) relaxations and vibrations, in the DFT code (23 atoms): 1,434 s on 8 vCPUs (AMD EPYC).", "single points in four functionals, with PBE0's charges and bond orders, in the DFT code (23 atoms): 394 s on 8 vCPUs (AMD EPYC).", "PBE0-D3(BJ) relaxations and vibrations, in the DFT code (7 atoms): 20 s on 4 vCPUs (AMD EPYC).", "single points in four functionals, with PBE0's charges and bond orders, in the DFT code (7 atoms): 19 s on 4 vCPUs (AMD EPYC).", "PBE0 single points without and with spin–orbit coupling, in the DFT code, 2 runs (23 to 30 atoms): 35 to 123 s each on 8 vCPUs (AMD EPYC).", "CCSD(T) in a triple-zeta basis, and MP2 in a quadruple-zeta one, in the DFT code (30 atoms): 58 s on one H200.", "CCSD(T) in a triple-zeta basis, and MP2 in a quadruple-zeta one, in the DFT code (23 atoms): 76 s on one H100.", "PBE0 single points without and with spin–orbit coupling, in the DFT code (7 atoms): 6 s on 4 vCPUs (AMD EPYC).", "CCSD(T) in a triple-zeta basis, and MP2 in a quadruple-zeta one, in the DFT code (7 atoms): 9 s on 4 vCPUs (AMD EPYC).", "PBE0-D3(BJ) single points of the two unrelaxed fragments, in the DFT code (23 atoms): 41 s on 8 vCPUs (AMD EPYC)."]}